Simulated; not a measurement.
{"formula": "RbKCu4P2", "space_group": "I-4m2", "property": "refractive index and optical absorption", "method": {"name": "r²SCAN+rVV10 by independent particles, moved to HSE06's gap, without excitons, local fields, phonons or spin–orbit coupling", "program": "dft", "known_error": "In our tests on 54 crystals with direct gaps over 1.2 eV, it missed the refractive index measured below the gap by 3% on average, while Abbe numbers were about a quarter too high, and absorption near the edge was often only half the measured."}, "notes": ["The onsets share the error of HSE06's gap. In our tests on 80 compounds of Cu or Ag, HSE06 missed the measured gap by 0.35 eV on average, and was usually too narrow."], "caution": "The crystal's structure or ground state is in some doubt; see the notes after the results.", "structure": {"cell": {"a": 5.217, "c": 14.019}, "sites": [["Rb", "2a", 0, 0, 0], ["K", "2c", 0, 0.5, 0.25], ["Cu", "8i", 0.2477, 0, 0.3741], ["P", "2b", 0, 0, 0.5], ["P", "2d", 0, 0.5, 0.75]], "relaxed_in": "r²SCAN+rVV10", "starting_structure": "a calculated one from the Open Quantum Materials Database"}, "values": {"refractive_index_at_long_wavelengths": 2.92, "electronic_permittivity": 8.51, "refractive_index_at_589_nm": 3.81, "refractive_index_at_589_nm_by_polarisation": {"across c": 3.76, "along c": 4.02}, "birefringence_at_long_wavelengths": 0.25, "birefringence_at_589_nm": 0.255, "abbe_number": null, "onset_of_direct_absorption_at_1_per_μm_eV": 1.45, "onset_above_band_gap_eV": 0.0, "onset_of_direct_absorption_at_10_per_μm_eV": 1.87, "direct_absorption_at_589_nm_per_μm": 18, "efficiency_of_an_ideal_solar_cell_0.5_μm_thick_by_direct_absorption_percent": 32.4}, "ground_state": {"method": "r²SCAN+rVV10", "program": "dft", "energy_above_hull_meV_per_atom": 115, "magnetic_order": "none"}, "notes_on_the_results": {"notes": ["Every transition is moved up by 0.63 eV, which makes the least direct gap 1.45 eV, as in HSE06. That is also its band gap.", "The transition across r²SCAN+rVV10's least direct gap, at Γ, is allowed: its Kane energy 2|p|²/m is 4.22 eV, as a mean over polarisations (6.3 across c and 0.00 along c). That is summed over the 2 transitions within about 0.03 eV of the lowest.", "Some polarisation reaches 1 per μm at 1.45 eV, and at 2.08 eV all of them do, a spread of 0.63 eV. By axis, it is first reached at 1.45 eV across c and 2.08 eV along c.", "Up to 8 eV, the mean ε₂, smoothed by 0.1 eV, has peaks of 14 at 2.8 eV, 6.7 at 4.9 eV and 4.5 at 6.0 eV.", "Light of 589 nm lies above the direct gap, so the index there is the real part of a complex one, which we haven't tested and which can change fast with the wavelength. The mean index doesn't rise from 656 nm to 486, where it is 3.62 and 3.54, so it has no Abbe number.", "Sunlight (AM1.5G) offers 30.9 mA/cm² above the band gap of 1.45 eV, of which a film 500 nm thick on a mirror, with no reflection at its front, absorbs 30.5. With only the radiative loss of a perfect absorber with that gap, a film's efficiency would be 32.4%.", "The remaining notes are on the crystal's structure and ground state.", "At its size, the gap in r²SCAN+rVV10 is typically 20 to 40% too narrow, by our tests, and can be under half the real one."]}, "run_times": {"this_property": ["HSE06 single point with band energies (8 atoms, 75 k-points, bands at 5 k-points): 30 s on 16 vCPUs (Intel Xeon).", "r²SCAN+rVV10 single point with independent-particle optics (8 atoms, 200 k-points, 100-point k-mesh for the optics, 88 bands, k·p interpolation between the k-points): 49 s on 4 vCPUs (Intel Xeon).", "r²SCAN+rVV10 single point with independent-particle optics (8 atoms, 200 k-points, 1 k-point for the optics, 13 empty bands): 41 s on 4 vCPUs (Intel Xeon).", "Together these used 14 vCPU-minutes."]}}